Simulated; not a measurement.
{"formula": "LiAgPu2Se4", "space_group": "P2/m", "property": "band gap", "method": {"name": "HSE06, without phonons or spin–orbit coupling", "program": "dft", "known_error": "We have no test on such magnets, and in our tests on four magnetic dioxides of actinides HSE06 missed the measured gap by 0.3 eV on average."}, "notes": ["The least direct gap is taken within one spin.", "HSE06 with spin–orbit coupling isn't set up here for magnets.", "Spin–orbit coupling, which is left out, splits a partly filled f shell, and may change this gap markedly.", "Coordinates of k are in the reciprocal axes of the conventional cell.", "The remaining notes are on the crystal's structure and ground state.", "A partly filled 5f shell has several states in r²SCAN, and a calculation can end in one that is up to 0.1 eV per atom above the lowest, with another gap and another ranking of the magnetic orders.", "r²SCAN puts the filled 5f levels of plutonium too high and the empty ones too low, so the real gap may be much wider than r²SCAN's.", "The ground state's two gaps alone don't show whether spin–orbit coupling has inverted the bands.", "r²SCAN can choose the wrong magnetic order, or give one to a crystal that really has none."], "caution": "The crystal's structure or ground state is in some doubt; see the notes after the results.", "values": {"band_gap_eV": 1.64, "gap_type": "indirect", "valence_top_at": "zone-boundary point k = (0.5, 0, 0)", "conduction_bottom_at": "Γ", "least_direct_gap_eV": 1.95, "least_direct_gap_at": "zone-boundary point k = (0.5, 0, 0)", "band_gap_with_spin_orbit_eV": null}, "structure": {"cell": {"a": 6.832, "b": 4.239, "c": 7.31, "beta": 111.07}, "sites": [["Li", "1a", 0, 0, 0], ["Ag", "1f", 0, 0.5, 0.5], ["Pu", "1e", 0.5, 0.5, 0], ["Pu", "1g", 0.5, 0, 0.5], ["Se", "2m", 0.2462, 0, 0.7524], ["Se", "2n", 0.2484, 0.5, 0.2459]], "relaxed_in": "r²SCAN", "starting_structure": "a calculated one from the Alexandria database"}, "ground_state": {"method": "r²SCAN", "program": "dft", "energy_above_hull_meV_per_atom": 14, "band_gap_eV": 0.41, "band_gap_with_spin_orbit_eV": 0.41, "magnetic_order": "ferromagnetic", "kind_of_order_is_decided_in_this_method": false}, "notes_on_the_results": {"notes": ["Both edges belong to the majority spin.", "The remaining notes are on the crystal's structure and ground state.", "The ground state's moments on plutonium are the spins alone, without the orbital moments that spin–orbit coupling brings. The real moments on plutonium, and their order, may be quite different, or they may vanish.", "The magnetic order is undecided, since the states that were compared may fill their orbitals differently."]}, "run_times": {"this_property": ["HSE06 single point with band energies, 2 runs (8 atoms, 45 k-points, bands at 7 k-points, spin-polarised): 6.8 to 7.1 min each on 16 vCPUs (Intel Xeon).", "PBEsol+U single point, 2 runs (8 atoms, 18 k-points, spin-polarised): 15 to 50 s each on 4 vCPUs (Intel Xeon).", "PBEsol+U search for the lowest filling of the orbitals (8 atoms, 18 k-points, spin-polarised, light settings): 59 s on 4 vCPUs (Intel Xeon).", "Together these used 3.8 vCPU-hours."]}}